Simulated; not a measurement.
{"defect": "a vacancy of O", "passivant": "2 Al in place of 2 Hf beside it", "place": "5.4 Å into the amorphous HfO₂ from interface 1, amorphous In₂O₃ under amorphous HfO₂", "stack": "amorphous HfO₂ on amorphous In₂O₃", "series": ["the passivants of one O vacancy (at O219, a vacancy of O) in a stack of amorphous HfO₂ on amorphous In₂O₃, by the passivant", "2 Al in place of 2 Hf beside it at the O vacancy of amorphous HfO₂ in a stack of amorphous HfO₂ on amorphous In₂O₃, by its depth at interface 1, amorphous In₂O₃ under amorphous HfO₂"], "model": "The clean cell has 250 atoms and is 11.0 × 11.0 Å in the plane. It repeats 14 Å of amorphous In₂O₃ and 12 Å of amorphous HfO₂, with no vacuum. The periodic stack has 14 Å of amorphous In₂O₃ and 12 Å of amorphous HfO₂, with two abrupt interfaces and no hydrogen. Both glasses were melted and quenched together, with walls to keep their cations from mixing, on the learned potential NEP89, and then annealed on the learned potential PET-MAD, while a restraint kept the layers from polarising along the normal. This one was chosen from 8 that r²SCAN relaxed, by their energies, gaps, built-in fields and odd coordinations. r²SCAN aged it by keeping whichever of 420 local disturbances lowered it without ordering the glass further, and relaxed its atoms and its period at a fixed area. It is one model of many possible local structures.", "method": "Plane-wave PAW DFT in our DFT code, with waves that fade out about a cutoff of 510 eV and end at 561, the one k-point (¼, ¼, ¼) and 0.01 eV of Gaussian smearing. The meta-GGA r²SCAN and the screened hybrid HSE06 each relaxed all the atoms, at a fixed lattice. The learned potential PET-MAD, which knows no charge, relaxed 68 starts of the bare defect and 58 with the passivant, and proposed their forms. Rough neutral single points, and then the relaxed states' orbitals, suggested which charges could be stable with the Fermi level between about -0.3 and 3.6 eV on HSE06's scale below. No charge past ±4 was tried, nor past ±2 in a cell that differs from the clean one only by an O atom or an added H. r²SCAN relaxed the likeliest forms, and any that were built by rule, with the charge +2, +1 or 0 when bare and 0 or −2 with the passivant. In each charge that the bare defect or the passivated one held, it also relaxed any new form among the lowest two that another learned potential found from those forms and 32 or more distortions. For the bare and the passivated defect that search had two rounds, whose starts and forms are counted together, repeats included. The second had more and other distortions, and handed up to twice as many forms to r²SCAN. HSE06 relaxed the lowest of them, and further starts. Each charge's lowest state was then solved again with a free spin and a search for lower electronic states. A charge counts only if it stays at the defect, and its periodic images are removed by this study's own solution of Komsa and Pasquarello's model for layered dielectrics. The single points are only of the charges that HSE06 holds. So small a cell can't show a shallow level. A layer's band edges are calculated apart, in the same functional on a k-mesh, and lined up by the potential at its inner atoms. They are the bulk material's, and lack a thin layer's confinement, though a monolayer's are those of the lone sheet. A crystal's have r²SCAN's shift from spin–orbit coupling, which nothing else has, and a glass's lie in the tails of its bands. No energy has vibrations or temperature.", "known_errors": "Against 10 measured activation energies of H₂'s reaction with dangling bonds and of the H's loss, with zero-point terms, HSE06 was 0.35 eV off on average (16% of their size). That missed our marks, but beat predicting no change between like cases. The others' mean misses were: HISS 0.36 eV (17%), r²SCAN 0.39 eV (18%). At the Si and Ge of a channel, its barriers counted from H₂ in the gas were on average 0.33 eV too low (21%), and its energies to free an H atom 0.48 eV too high (18%). Some of the measured barriers count from H₂ dissolved in the oxide, which could move that first error by 0.1 eV (6%) either way. Those are all in Si, SiGe, SiC or SiO₂, and no other material's, passivant's or step's energy was checked. r²SCAN's anharmonic X–H stretches were on average 2.6% from 12 measured ones, some of them on free surfaces. That failed our check, as it did no better between like cases than predicting no change. Against 10 measured levels of dangling bonds at Si and SiC under SiO₂, HSE06 was 0.58 eV off on average (28% of the gap). That failed our check, as it did no better between like cases than predicting no change. On Si its +1/0 levels were on average 0.31 eV too low (28%), and its 0/−1 levels 0.13 eV too high (12%). On SiC those of a C adatom over a second-layer C, which may not be the measured centre, were 2.01 eV too high (62%). Against 46 measured levels of main-group defects in bulk crystals, placed in the middle of such stacks' channels, HSE06 gave a value for 43, and was 0.13 eV off on average (7% of the gap). That missed our marks, but beat predicting no change between like cases. Against 24 measured levels of transition metals placed likewise, HSE06 was 0.18 eV off on average (13% of the gap). That passed our check. Against 9 measured levels in insulators, which are less surely assigned, HSE06 gave a value for 7, and was 0.54 eV off on average (8% of the insulator's calculated gap), mostly too low. That missed our marks, but beat predicting no change between like cases. Against 36 measured valence offsets at insulators, HSE06 was 0.73 eV off on average (36% of their size), mostly too low. That missed our marks, but beat predicting no change between like cases. HSE06's isotropic hyperfine couplings were a median of 22% from 9 measured ones. That missed our marks, but beat predicting no change between like cases. A 4×4 k-mesh moved r²SCAN's formation energies of seven defects by up to 0.03 eV (about 1%) in a stack on Si that is 12 Å wide, and a Si vacancy's by 0.18 eV (about 5%) in one of 11 Å. The search for forms had one round unless the method says two, and it can miss a lower one, above all in a glass. After one round, a harder search put some charge over 0.1 eV lower in r²SCAN in 18 of 70 random defects, by 0.55 eV on average (19% of those formation energies) and up to 1.3. After two, a third round did so in 8 of 50 others, by 0.47 eV on average (23% of those formation energies) and up to 1.0. A state with fewer than two unpaired electrons had our DFT code's light search for lower electronic states, and its standard one lowered none of 180 such states. In 139 defects, VASP's r²SCAN levels on the same structures differed by 0.02 eV on average (0.8% of the first layer's HSE06 gap). In 73 cases drawn at random, a wider search from another seed found a passivated form over 0.1 eV lower in r²SCAN for 21, by up to 3.44 eV (74% of its binding energy). In 69 cases, VASP's r²SCAN binding energy on the same structures differed by 0.03 eV on average (0.5%).", "notes": ["Bare: In r²SCAN charge +2 lies 0.83 eV lower, by its relaxation alone, once the defect has moved to a site nearby, which isn't counted here.", "Bare: No vacancy was annealed. An ionic glass can close up around an ionised one, so charge +2 may reach lower forms, which would raise its levels. In two bulk cells of amorphous IGZO, anneals gained 0.5 to 0.9 eV, though much of that may have been the glass's own ageing.", "Bare: The defect may have further levels in its own layer's wider gap, since a charge whose orbital lies in the bands of amorphous In₂O₃ can't be kept on it here.", "Bare: At a level outside the gap of amorphous In₂O₃, one of the two charges would in time give its carrier to those bands. It stays at the defect here, since this thin cell's gap is wider or its own atoms hold it.", "With the passivant: In HSE06 these atoms have left their sites in the clean stack, by up to 1.7 Å: in charge 0, Al251. The energies and levels of such a charge include that rearrangement.", "With the passivant: In HSE06's charge 0 the stack has rebonded well beyond the defect, and an atom over 5 Å away has moved by over 1 Å. Its energy and levels include that rearrangement.", "With the passivant: Other charges were tried only in r²SCAN, which gave none that HSE06 took up. This cell can't show a shallow level.", "With the passivant: The defect may have further levels in its own layer's wider gap, since a charge whose orbital lies in the bands of amorphous In₂O₃ can't be kept on it here.", "Bare: In HSE06's charge +2 the atoms that have moved or rebonded reach nearly or right across the cell, so that form may need its own periodic images. "], "conventions": "Edges, levels and orbitals count from each functional's own valence edge of amorphous In₂O₃, where that layer comes nearest to the bare defect. A built-in field makes that edge vary with depth, which moves any energy that changes the charge. A binding energy is what it takes to remove the passivant, and a reaction energy is negative where passivation gives energy off. A solid element has its r²SCAN structure, a dense k-mesh, and no spin unless it's Cr, Mn, Fe, Co or Ni. A hybrid's energy for a metal is a doubtful zero, as the program often warned there of an unstable state, and its search lowered Co and Ni by 0.1 to 0.3 eV an atom. An energy at an edge or at mid-gap has the Fermi level there in amorphous In₂O₃, and each defect in its lowest held charge. Atoms keep their numbers in the clean stack, added ones follow those, and z runs across the layers. Each near atom is at its periodic image nearest the defect, so a bond may cross the cell's edge. An IAO charge is an atom's charge in our DFT code's intrinsic atomic orbitals.", "band_edges_eV": {"HSE06": {"amorphous In₂O₃": {"valence": 0.0, "conduction": 2.04}, "amorphous HfO₂": {"valence": -0.26, "conduction": 5.29}}, "HISS": {"amorphous In₂O₃": {"valence": 0.0, "conduction": 2.96}, "amorphous HfO₂": {"valence": -0.29, "conduction": 6.07}}, "TASK": {"amorphous In₂O₃": {"valence": 0.0, "conduction": 2.02}, "amorphous HfO₂": {"valence": -0.27, "conduction": 5.04}}, "r²SCAN": {"amorphous In₂O₃": {"valence": 0.0, "conduction": 1.12}, "amorphous HfO₂": {"valence": -0.26, "conduction": 4.19}}}, "reaction_energy_at_mid-gap_eV": {"exchanging atoms with fcc Al and hcp Hf": {"HSE06": 5.82, "HISS": 5.82, "r²SCAN": 5.48}}, "effect on the gap of amorphous In₂O₃": {"bare, it has the charge +2 across the gap, as a fixed charge or an ionised donor; with the passivant, it is neutral across the gap": ["HSE06", "HISS", "r²SCAN"]}, "lowest_held_charges_as_the_Fermi_level_rises_through_that_gap": {"bare": {"HSE06": ["+2"], "HISS": ["+2"], "TASK": ["+2"], "r²SCAN": ["+2"]}, "passivated": {"HSE06": ["0"], "HISS": ["0"], "r²SCAN": ["0"]}}, "charge_transition_levels_eV": {"bare": {"+2/+1, which are never the lowest together in HSE06": {"HSE06": 3.68, "HISS": 4.09, "TASK": 3.36, "r²SCAN": 2.97}, "+2/0": {"HSE06": 3.33, "HISS": 3.79, "TASK": 3.15, "r²SCAN": 2.63}, "+1/0, which are never the lowest together in HSE06": {"HSE06": 2.97, "HISS": 3.48, "TASK": 2.95, "r²SCAN": 2.28}}, "passivated": "No deep level was found."}, "agreement_of_the_functionals": {"all_give_the_reaction_with_the_elements_one_sign": true, "all_give_one_effect_on_the_gap": true}, "bare_at_mid-gap_in_HSE06": [{"charge": "+2", "net_spin_moment_mu_B": 0, "atoms": [{"atom": "Hf164", "bonds_angstrom": {"O236": 2.013, "O178": 2.032, "O172": 2.046, "O95": 2.143, "O59": 2.214, "O119": 2.368}, "iao_charge": 1.57, "iao_charge_in_the_clean_stack": 1.55}, {"atom": "Hf155", "bonds_angstrom": {"O210": 1.982, "O208": 2.07, "O93": 2.106, "O124": 2.112, "O235": 2.2, "O249": 2.222}, "iao_charge": 1.56, "iao_charge_in_the_clean_stack": 1.55}, {"atom": "In10", "bonds_angstrom": {"O72": 2.061, "O241": 2.111, "O77": 2.12, "O82": 2.171, "O62": 2.226}, "iao_charge": 1.23, "iao_charge_in_the_clean_stack": 1.23}, {"atom": "O176", "bonds_angstrom": {"Hf154": 2.114, "In36": 2.15, "In40": 2.247}, "bond_angles_degrees": [92.7, 101.9, 164.6], "iao_charge": -0.81, "iao_charge_in_the_clean_stack": -0.84}, {"atom": "In36", "bonds_angstrom": {"O248": 2.069, "O82": 2.148, "O176": 2.15, "O94": 2.157, "O114": 2.17}, "iao_charge": 1.23, "iao_charge_in_the_clean_stack": 1.21}, {"atom": "O209", "bonds_angstrom": {"In28": 2.072, "In27": 2.19, "In19": 2.211, "In42": 2.285}, "bond_angles_degrees": [89.1, 91.0, 95.5, 106.8, 117.2, 145.7], "iao_charge": -0.81, "iao_charge_in_the_clean_stack": -0.81}, {"atom": "In40", "bonds_angstrom": {"O199": 2.151, "O94": 2.179, "O63": 2.188, "O192": 2.243, "O176": 2.247, "O179": 2.278}, "iao_charge": 1.2, "iao_charge_in_the_clean_stack": 1.21}, {"atom": "O221", "bonds_angstrom": {"Hf135": 2.033, "Hf154": 2.11, "Hf159": 2.119}, "bond_angles_degrees": [106.5, 106.8, 137.5], "iao_charge": -0.76, "iao_charge_in_the_clean_stack": -0.77}], "distances_across_the_defect_angstrom": {"Hf164–Hf155": 4.59}, "new_bonds_angstrom": {"In6–O100": 2.42, "In40–O176": 2.25, "In42–O209": 2.29, "O119–Hf164": 2.37, "Hf138–O227": 2.57, "Hf152–O175": 2.31, "Hf162–O171": 2.83, "Hf164–O178": 2.03, "Hf168–O244": 2.5}, "broken_bonds_angstrom": {"In10–O176": 3.25, "In36–O209": 2.81, "In40–O221": 2.54, "In42–O81": 2.86, "Hf131–O171": 3.29, "Hf133–O210": 3.07, "Hf135–O178": 3.36}, "largest_move_of_a_host_atom_angstrom": {"within 5 Å": 1.25, "beyond": 0.77}, "included_correction_for_periodic_images_eV": 0.12}], "passivated_in_HSE06": [{"charge": "0", "net_spin_moment_mu_B": 0, "atoms": [{"atom": "Al251", "bonds_angstrom": {"O236": 1.691, "O59": 1.745, "O172": 1.764, "O175": 1.801}, "bond_angles_degrees": [95.5, 103.3, 109.6, 110.3, 112.0, 123.6], "iao_charge": 1.21}, {"atom": "Al252", "bonds_angstrom": {"O235": 1.734, "O93": 1.76, "O210": 1.773, "O208": 1.799}, "bond_angles_degrees": [91.1, 94.2, 96.4, 104.0, 119.8, 138.8], "iao_charge": 1.25}, {"atom": "In13", "bonds_angstrom": {"O60": 2.035, "O185": 2.058, "O84": 2.093, "O56": 2.116, "O174": 2.122}, "iao_charge": 1.17, "iao_charge_in_the_clean_stack": 1.19}, {"atom": "O90", "bonds_angstrom": {"In38": 2.093, "In1": 2.12, "Hf146": 2.196}, "bond_angles_degrees": [105.5, 105.5, 108.0], "iao_charge": -0.83, "iao_charge_in_the_clean_stack": -0.81}, {"atom": "In24", "bonds_angstrom": {"O107": 2.057, "O202": 2.086, "O84": 2.14, "O68": 2.208, "O61": 2.354}, "iao_charge": 1.22, "iao_charge_in_the_clean_stack": 1.22}, {"atom": "O174", "bonds_angstrom": {"Hf147": 2.079, "In13": 2.122, "Hf166": 2.189}, "bond_angles_degrees": [98.8, 109.2, 117.9], "iao_charge": -0.8, "iao_charge_in_the_clean_stack": -0.8}, {"atom": "O98", "bonds_angstrom": {"Hf140": 2.04, "Hf134": 2.137, "Hf166": 2.173}, "bond_angles_degrees": [95.6, 116.1, 144.9], "iao_charge": -0.78, "iao_charge_in_the_clean_stack": -0.76}, {"atom": "Hf169", "bonds_angstrom": {"O186": 1.968, "O212": 1.999, "O129": 2.081, "O124": 2.112, "O93": 2.125, "O218": 2.642}, "iao_charge": 1.56, "iao_charge_in_the_clean_stack": 1.53}], "new_bonds_angstrom": {"In6–O65": 2.4, "In13–O174": 2.12, "O59–Al251": 1.74, "O93–Al252": 1.76, "O95–Hf134": 2.32, "O118–Hf165": 2.16, "Hf138–O227": 2.11, "Hf148–O172": 2.23, "Hf161–O183": 2.19, "Hf165–O247": 2.23, "Hf168–O228": 2.28, "Hf168–O244": 2.21, "Hf169–O218": 2.64, "O172–Al251": 1.76, "O175–Al251": 1.8, "O208–Al252": 1.8, "O210–Al252": 1.77, "O235–Al252": 1.73, "O236–Al251": 1.69}, "broken_bonds_angstrom": {"In13–O90": 3.02, "In24–O174": 2.7, "O98–Hf169": 3.25, "O118–Hf154": 2.99, "O129–Hf131": 3.5, "Hf157–O181": 3.29, "Hf165–O236": 3.66, "Hf169–O183": 3.77, "Hf170–O227": 2.92}, "largest_move_of_a_host_atom_angstrom": {"within 5 Å": 1.13, "beyond": 1.08}, "included_correction_for_periodic_images_eV": -0.01, "near_atoms_angstrom": {"O210": [-0.84, -2.19, -0.63], "Al252": [-1.86, -0.96, -1.39], "O236": [0.16, 1.33, 2.15], "O214": [0.02, -1.75, 1.89], "O93": [-1.91, 0.78, -1.59], "Hf162": [0.97, -2.62, 0.42], "Al251": [1.82, 1.24, 1.88], "O59": [2.56, 1.48, 0.32], "O172": [2.45, -0.39, 2.12], "O193": [2.81, -1.69, -0.18], "O124": [-2.79, 1.55, 0.94], "O249": [-2.92, -1.54, 1.24], "O235": [-1.44, -1.55, -2.97], "Hf170": [-0.61, 0.92, 3.88], "O208": [-3.39, -1.9, -1.31], "Hf161": [4.11, 0.08, -0.02], "Hf169": [-3.55, 1.98, -0.98], "Hf163": [-0.46, -3.42, -2.52], "Hf134": [2.88, 3.09, -0.87], "Hf133": [-2.94, -3.4, 0.12], "O218": [-1.82, 3.75, -1.9], "O175": [2.71, 2.21, 3.12], "O186": [-4.88, 0.72, -0.26], "O227": [2.02, -0.17, 4.55], "O76": [4.73, 1.05, 1.88], "O212": [-3.8, 3.72, -0.02], "Hf168": [3.92, 0.07, 3.63], "O129": [-4.48, 2.16, -2.83], "Hf147": [-3.73, 1.31, -4.78], "O98": [4.82, 3.87, -1.28], "Hf166": [4.82, 3.36, -3.39], "Hf146": [-2.92, -3.96, -5.54], "O56": [-2.55, 4.96, -4.89], "Hf140": [-5.39, 5.12, 0.13], "O185": [-2.79, 2.51, -6.72], "O107": [2.74, 2.08, -6.92], "O68": [3.84, 4.66, -4.93], "O174": [-5.19, 2.73, -5.24], "In38": [0.06, -4.47, -7.13], "In13": [-3.96, 4.14, -6.24], "In24": [3.96, 3.73, -6.93], "O90": [-1.99, -4.85, -7.32], "O60": [-4.82, -5.03, -6.05], "O202": [3.58, -5.33, -7.59], "In1": [-2.71, -3.71, -8.96], "O84": [-5.13, 3.66, -7.9], "O61": [3.57, 3.45, -9.23]}}], "higher_forms_with_the_passivant": {"charge 0": {"r²SCAN": [{"eV_higher": 1.14, "net_spin_moment_mu_B": 0, "new_bonds_angstrom": {"In2–O216": 2.4, "In13–O174": 2.24, "In16–O184": 2.29, "O59–Al251": 1.75, "O93–Al252": 1.76, "O95–Al251": 1.79, "O103–Hf138": 2.41, "O118–Hf165": 2.69, "O119–Al251": 1.93, "Hf137–O172": 2.15, "Hf138–O215": 2.38, "Hf139–O250": 2.64, "Hf148–O172": 2.64, "Hf161–O183": 2.22, "O208–Al252": 1.79, "O210–Al252": 1.8, "O235–Al252": 1.75, "O236–Al251": 1.75}, "broken_bonds_angstrom": {"In2–O79": 2.75, "In13–O90": 2.61, "O118–Hf154": 3.15, "O129–Hf131": 3.75, "Hf136–O198": 3.08, "Hf137–O200": 3.16, "Hf138–O184": 3.06, "Hf166–O183": 3.04, "Hf169–O183": 3.53}}, {"eV_higher": 1.25, "net_spin_moment_mu_B": 0, "new_bonds_angstrom": {"In13–O174": 2.31, "O59–Hf141": 2.24, "O93–Al252": 1.79, "O95–Al251": 1.78, "O119–Al251": 1.95, "Hf138–O215": 2.5, "Hf139–O250": 2.58, "O172–Al251": 1.77, "O208–Al252": 1.79, "O210–Al252": 1.83, "O235–Al252": 1.75, "O236–Al251": 1.76}, "broken_bonds_angstrom": {"In24–O174": 2.71, "In33–O184": 2.97, "O98–Hf169": 2.9, "O129–Hf147": 3.14, "Hf168–O244": 3.33}}, {"eV_higher": 1.4, "net_spin_moment_mu_B": 0, "new_bonds_angstrom": {"In13–O174": 2.12, "In16–O184": 2.29, "In31–O185": 2.34, "In40–O176": 2.4, "In42–O209": 2.3, "O59–Al251": 1.76, "O93–Al252": 1.78, "O95–Hf134": 2.39, "O118–Hf165": 2.34, "Hf137–O172": 2.4, "Hf138–O227": 2.35, "Hf139–O250": 2.6, "Hf148–O172": 2.59, "Hf161–O183": 2.14, "Hf169–O218": 2.79, "O175–Al251": 1.85, "O178–Al251": 1.89, "O208–Al252": 1.81, "O210–Al252": 1.8, "O235–Al252": 1.74, "O236–Al251": 1.75}, "broken_bonds_angstrom": {"In10–O176": 2.88, "In13–O90": 2.91, "In24–O174": 2.79, "In42–O81": 2.83, "O98–Hf169": 2.88, "O118–Hf154": 3.01, "O129–Hf131": 3.63, "Hf137–O200": 2.99, "Hf138–O184": 3.01, "Hf147–O185": 2.88, "Hf166–O183": 3.23, "Hf169–O183": 3.89}}, {"eV_higher": 1.61, "net_spin_moment_mu_B": 0, "new_bonds_angstrom": {"O59–Al251": 1.92, "O93–Al252": 1.96, "O95–Al251": 1.77, "O124–Al252": 1.85, "Hf144–O235": 2.11, "O172–Al251": 1.8, "O208–Al252": 1.9, "O210–Al252": 1.85, "O236–Al251": 1.82, "O249–Al252": 2.05}, "broken_bonds_angstrom": {"O95–Hf132": 3.27, "Hf131–O171": 3.01, "Hf144–O188": 3.22}}, {"eV_higher": 1.65, "net_spin_moment_mu_B": 0, "new_bonds_angstrom": {"In13–O174": 2.4, "O59–Al251": 1.9, "O93–Al252": 1.91, "O95–Al251": 1.86, "O124–Al252": 1.93, "Hf138–O215": 2.67, "O172–Al251": 1.83, "O208–Al252": 1.85, "O210–Al252": 1.99, "O235–Al252": 1.9, "O236–Al251": 1.8}, "broken_bonds_angstrom": {"In33–O184": 2.82, "Hf168–O244": 3.18}}]}}, "charges_tried_and_not_held_with_the_passivant": {"r²SCAN": {"−2": "an electron lay in the stack's own empty states, wholly or in part"}}, "run_times": ["r²SCAN relaxation in our DFT code, 20 runs (249 to 250 atoms): 114 to 1,546 s each on 16 vCPUs (AMD EPYC, Intel Xeon).", "search of the defect's forms with the learned potential PET-MAD, 4 runs (249 atoms): 249 to 497 s each on 16 vCPUs (AMD EPYC, Intel Xeon).", "r²SCAN single point with a search for lower states in our DFT code, 4 runs (249 to 250 atoms): 163 to 946 s each on 32 vCPUs (AMD EPYC, Intel Xeon).", "r²SCAN rough single points on the proposed forms in our DFT code, 9 runs (249 atoms): 92 to 462 s each on 16 vCPUs (AMD EPYC, Intel Xeon).", "relaxations with a learned potential, and not DFT, 8 runs (249 atoms): 7 to 17 s each on one shared H100.", "HSE06 relaxation in our DFT code (250 atoms): 29 s on one H200.", "HSE06 single point with a search for lower states in our DFT code (250 atoms): 55 s on one H200.", "HSE06 relaxation in our DFT code, 4 runs (249 atoms): 364 to 2,103 s each on 32 vCPUs (AMD EPYC, AMD EPYC 9755).", "HSE06 single point with a search for lower states in our DFT code, 3 runs (249 atoms): 1,715 to 5,064 s each on 32 vCPUs (AMD EPYC 9755, Intel Xeon).", "HISS single point with a search for lower states in our DFT code, 3 runs (249 atoms): 2,078 to 3,128 s each on 32 vCPUs (AMD EPYC 9755, Intel Xeon).", "HISS single point with a search for lower states in our DFT code (250 atoms): 83 s on one H200.", "TASK single point with a search for lower states in our DFT code, 4 runs (249 to 250 atoms): 154 to 648 s each on 32 vCPUs (AMD EPYC, Intel Xeon).", "r²SCAN single point with a search for lower states in our DFT code, 2 runs (249 atoms): 18 s each on one H100.", "r²SCAN relaxation in our DFT code, 3 runs (249 to 250 atoms): 15 to 18 s each on one H100.", "HSE06 relaxation in our DFT code (249 atoms): 28 s on one H100.", "HSE06 single point with a search for lower states in our DFT code (249 atoms): 74 s on one H100.", "HISS single point with a search for lower states in our DFT code (249 atoms): 78 s on one H100."]}